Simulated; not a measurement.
{"formula": "AgAuTe4", "space_group": "P2/c", "property": "relaxed structure and ground state", "method": {"name": "PBE", "program": "dft", "in_general": "The crystal is relaxed with density functional theory in a plane-wave PAW code, using PBE, a GGA functional, with spin. DFT starts from a learned potential's guess (PET-MAD or PET-OMat) where that lies near the starting structure, and from the starting structure too where the guess goes far. A few collinear magnetic orders are tried wherever a moment survives, and the relaxation keeps the starting symmetry unless such an order lowers it. All this is at 0 K, for perfectly ordered crystals, without zero-point energy, spin–orbit coupling, a Hubbard U or long-range dispersion forces."}, "values": {"volume_Å3_per_atom": 29.45, "density_g_per_cm3": 7.66, "formation_energy_eV_per_atom": -0.075, "band_gap_eV": 0.0, "magnetic_order": "none"}, "structure": {"cell": {"a": 9.061, "b": 4.575, "c": 10.279, "beta": 123.97}, "sites": [["Ag", "2e", 0, 0.0184, 0.25], ["Au", "2b", 0.5, 0.5, 0], ["Te", "4g", 0.2034, 0.4673, 0.2055], ["Te", "4g", 0.3065, 0.1006, 0.0447]], "relaxed_in": "PBE", "starting_structure": "a measured one from the Crystallography Open Database", "before_relaxation": {"space_group": "P2/c", "cell": {"a": 8.864, "b": 4.478, "c": 10.178, "beta": 124.44}, "sites": [["Ag", "2e", 0, 0.0182, 0.25], ["Au", "2b", 0.5, 0.5, 0], ["Te", "4g", 0.2014, 0.4722, 0.2011], ["Te", "4g", 0.3089, 0.0955, 0.0455]]}}, "measured": ["Measured at an unlisted temperature: a = 8.864 Å, b = 4.478 Å, c = 10.178 Å and β = 124.44° (TMPM. Tschermaks Mineralogische und Petrographische Mitteilungen 33, 203, 1984; COD 1509207). The relaxed volume is 6.1% larger. In the measured cell, the relaxed fractional coordinates put every atom within 0.05 Å of its measured place."], "notes_on_the_results": {"notes": ["Relaxed AgAuTe₄: space group P2/c, 12 atoms in the primitive cell, 29.45 Å³ per atom, 7.66 g/cm³", "Neighbours: Ag has 6 Te (2 at 2.79, 2 at 2.96 and 2 at 3.30 Å) [AgTe₆ octahedron, uneven bonds, angles 73 to 107°]. Au has 6 Te (2 at 2.70, 2 at 2.74 and 2 at 3.43 Å) [AuTe₄ square, angles 84 to 96°]. Te1 has 1 Au at 2.70 Å, 1 Te at 2.85 Å and 2 Ag at 2.96 and 3.30 Å. Te2 has 2 Au at 2.74 and 3.43 Å, 1 Ag at 2.79 Å and 1 Te at 2.85 Å.", "Formation energy: −0.075 eV per atom, from fcc Ag (space group Fm-3m), fcc Au (space group Fm-3m) and trigonal Te (space group P3_121).", "Magnetism: no moments. No lower state came from starting with parallel spins.", "Band gap (PBE): none, as the valence and conduction bands overlap, by at least 0.29 eV. The density of states at the Fermi level, averaged over about 0.1 eV, is 0.08 per eV per atom."]}, "run_times": {"this_calculation": ["PBE single point, 4 runs (12 atoms): from 8 s (100 k-points, light settings) to 14 s (100 k-points, spin-polarised, light settings) on 4 vCPUs (AMD EPYC), summing to 46 s.", "PBE single point (12 atoms, 270 k-points): 8 s on 16 vCPUs (AMD EPYC).", "PBE relaxation (12 atoms, 112 k-points, 6 steps): 10 s on 16 vCPUs (AMD EPYC).", "PBE single point with band energies, 2 runs (12 atoms, 140 k-points): 7 s (bands at 41 k-points) and 12 s (bands at 208 k-points) on 16 vCPUs (AMD EPYC).", "PBE single point with band energies (12 atoms, 140 k-points, bands at 11 k-points): 12 s on 4 vCPUs (AMD EPYC).", "Together these used 14 vCPU-minutes."]}}